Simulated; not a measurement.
{"formula": "Ba5(AsO4)3Cl", "space_group": "P6_3/m", "property": "orbital make-up of the electronic states", "method": {"name": "r²SCAN, with Löwdin's projections of the states", "program": "our DFT code", "known_error": "In our tests on 61 crystals, our DFT code and VASP agreed within 0.05 eV on a centre and 1 point on a share nine times in ten, but another choice of orbitals often changes a share by 10 to 60% of itself, and typically moves a centre by 0.1 eV, or by 0.3 for an early metal's d and 0.7 for a metal's p."}, "notes": ["Our DFT code projects the states on free atoms' orbitals, made orthogonal by Löwdin's method, and our own script averages over energy, so counts and shares are approximate.", "A shell's centre is the mean energy of the middle 80% of its filled states, over all its element's atoms, and its marks are the means around their 10% and 90% points. Its count includes its share of the bonds, so a formally empty shell has one too.", "What a shell has below the lowest energy that is counted, as in the 2s bands of N, O and F, is left out, so its count can be short.", "Energies are from the valence-band top, and states are counted down to −12 eV, or −17 for Ba 5p and As 4s. A shell may have gaps between its marks, so its centre is a mean and needn't be a level. Weight in a distant band can pull a mark far out, and the centre too.", "The shares of the highest filled and the lowest empty state are means over any states that are degenerate with them. Those within 0.3 eV can differ, since a flatter band nearby can outweigh that state.", "The empty d shell of Ba is projected on for the shares, and not for the counts.", "The d shell of Ba is wide enough to take in part of the neighbours' states, so its weight in the filled states can be too high.", "These states are calculated without spin–orbit coupling, which would split Ba 5p.", "The remaining notes are on the crystal's structure and ground state.", "The gap in r²SCAN is typically 20 to 30% too narrow, by our tests."], "caution": "Some of these results are doubtful; see the notes after them.", "structure": {"cell": {"a": 10.588, "c": 7.754}, "sites": [["Ba", "4f", "1/3", "2/3", 0.0017], ["Ba", "6h", 0.0113, 0.2567, 0.25], ["As", "6h", 0.407, 0.3716, 0.25], ["O", "6h", 0.148, 0.6666, 0.25], ["O", "6h", 0.53, 0.1222, 0.25], ["O", "12i", 0.0937, 0.3564, 0.5739], ["Cl", "2b", 0, 0, 0]], "relaxed_in": "r²SCAN", "starting_structure": "a measured one from the Crystallography Open Database"}, "values": {"filled_shells": {"Ba 5p": {"electrons_per_atom": 5.9, "centre_eV": -9.97, "lower_mark_eV": -10.2, "upper_mark_eV": -8.9}, "As 4s": {"electrons_per_atom": 0.5, "centre_eV": -7.13, "lower_mark_eV": -8.6, "upper_mark_eV": -7.0}, "As 4p": {"electrons_per_atom": 1.2, "centre_eV": -3.79, "lower_mark_eV": -4.2, "upper_mark_eV": -3.0}, "O 2p": {"electrons_per_atom": 5.1, "centre_eV": -1.55, "lower_mark_eV": -4.7, "upper_mark_eV": -0.2}, "Cl 3p": {"electrons_per_atom": 5.8, "centre_eV": -1.47, "lower_mark_eV": -2.0, "upper_mark_eV": -0.6}}, "shares_within_0.3_eV_of_the_valence_band_top_percent": {"O 2p": 93, "Cl 3p": 3, "Ba 5d": 2, "the rest": 2}, "shares_within_0.3_eV_of_the_conduction_band_bottom_percent": {"O 2p": 15, "As 4s": 10, "Ba 5d": 1, "As 4p": 1, "the rest": 73}, "shares_of_the_highest_filled_state_percent": {"O 2p": 93, "Cl 3p": 3, "Ba 5d": 1, "the rest": 3}, "shares_of_the_lowest_empty_state_percent": {"O 2p": 12, "As 4s": 9, "As 4p": 1, "Ba 5d": 1, "the rest": 77}}, "ground_state": {"method": "r²SCAN", "program": "our DFT code", "energy_above_hull_meV_per_atom": 0, "magnetic_order": "none"}, "notes_on_the_results": {"notes": ["The highest energy at which Ba 5p holds most of the states is −9.54 eV, and the next band begins 2.20 eV above that.", "The rest of the states lies in shells that aren't named, such as most elements' outer s, or in no orbital, as between the atoms. At the conduction-band bottom it is so large that the named shells are a poor description. Most metals' empty p shells aren't projected on, so their neighbours' counts and shares take in part of that weight."]}, "run_times": {"this_property": ["Our DFT code, r²SCAN single point with density of states, 2 runs (42 atoms, 36 k-points, 252-point k-mesh for the density of states): 66 to 71 s each on 16 vCPUs (AMD EPYC).", "Of these, the runs added for the analysis of the shells (methods run: r²SCAN) used 18 vCPU-minutes.", "Of these, the runs added for the analysis of the band edges (methods run: r²SCAN) used 19 vCPU-minutes.", "A calculation may also rest on runs that weren't added for it."]}}